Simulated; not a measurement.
{"formula": "Fe7(HPO4)4(PO4)2", "space_group": "P-1", "property": "band gap", "method": {"name": "HSE06, without phonons or spin–orbit coupling", "program": "dft", "known_error": "In our tests on 44 magnetic insulators of 3d metals, HSE06 missed the measured gap, mostly an edge of absorption, by 0.7 eV on average, and was usually too wide."}, "notes": ["Excitations within a partly filled d shell can absorb light far below this gap.", "Coordinates of k are in the reciprocal axes of the conventional cell.", "The remaining notes are on the crystal's structure and ground state.", "r²SCAN+U can choose the wrong magnetic order, or give one to a crystal that really has none."], "caution": "The crystal's structure or ground state is in some doubt; see the notes after the results.", "structure": {"cell": {"a": 6.606, "b": 8.024, "c": 9.445, "alpha": 103.32, "beta": 109.65, "gamma": 101.39}, "sites": [["Fe", "1a", 0, 0, 0], ["Fe", "2i", 0.0554, 0.7097, 0.5145], ["Fe", "2i", 0.2662, 0.8079, 0.2758], ["Fe", "2i", 0.3909, 0.4569, 0.1182], ["H", "2i", 0.1833, 0.8773, 0.8095], ["H", "2i", 0.3375, 0.258, 0.5806], ["P", "2i", 0.0855, 0.5812, 0.8306], ["P", "2i", 0.2263, 0.1426, 0.7779], ["P", "2i", 0.4073, 0.2215, 0.3692], ["O", "2i", 0.0157, 0.1651, 0.6613], ["O", "2i", 0.0569, 0.545, 0.6559], ["O", "2i", 0.1022, 0.7796, 0.9025], ["O", "2i", 0.1218, 0.5427, 0.1651], ["O", "2i", 0.2155, 0.9369, 0.7298], ["O", "2i", 0.2321, 0.1862, 0.9456], ["O", "2i", 0.2727, 0.0424, 0.2322], ["O", "2i", 0.2571, 0.255, 0.4693], ["O", "2i", 0.3016, 0.5416, 0.921], ["O", "2i", 0.3818, 0.7966, 0.5097], ["O", "2i", 0.4345, 0.2429, 0.7582], ["O", "2i", 0.4529, 0.3735, 0.3068]], "relaxed_in": "r²SCAN+U (U = 2.5 eV on Fe)", "starting_structure": "a measured one from the Crystallography Open Database"}, "values": {"band_gap_eV": 3.6, "gap_type": "direct", "valence_top_at": "Γ", "conduction_bottom_at": "Γ", "least_direct_gap_eV": 3.6, "sizes_of_the_largest_moments_within_atomic_spheres_μB": {"Fe": 3.54}}, "ground_state": {"method": "r²SCAN+U", "program": "dft", "energy_above_hull_meV_per_atom": 3, "band_gap_eV": 2.87, "magnetic_order": "ferrimagnetic", "kind_of_order_is_decided_in_this_method": false}, "notes_on_the_results": {"notes": ["Both edges belong to the majority spin.", "The valence bands are as high at the zone-boundary point k = (0.5, −0.5, 0), to within 0.01 eV.", "The remaining notes are on the crystal's structure and ground state.", "The magnetic order is undecided, since the lowest states are too close to rank with confidence."]}, "run_times": {"this_property": ["HSE06 single point with band energies (41 atoms, 24 k-points, bands at 5 k-points, spin-polarised): 1.9 min on 32 vCPUs (AMD EPYC)."]}}